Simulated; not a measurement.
{"formula": "Tl3IrF7", "space_group": "Cm", "property": "Bader charges", "method": {"name": "r²SCAN+rVV10, with Bader's analysis of the density", "program": "our DFT code", "known_error": "In our tests on over 100 crystals, our DFT code's and VASP's mean charges of an element differed by 0.01 e in the median, and by about 0.3 e at most, in perchlorates, where our DFT code's match a calculation with all the electrons."}, "notes": ["Sites are numbered by element in the order of the structure's list, and are given only where an element's atoms differ by 0.05 e or more.", "A Bader charge is not an oxidation state: in a salt it's usually smaller, and in an alloy it also counts how the atoms share the space.", "Our own script averages the atoms' charges, and gives any maximum of the density on a bond between two like atoms of a non-metal or metalloid to those atoms.", "The values leave out spin–orbit coupling.", "The remaining notes are on the crystal's structure and ground state.", "Without a U, the gap in r²SCAN+rVV10 of a compound with moments on an open d shell can be several times too narrow.", "The magnetic orders were compared without spin–orbit coupling, which is strong on Ir, and can change which is lowest.", "r²SCAN+rVV10 can choose the wrong magnetic order, or give one to a crystal that really has none."], "structure": {"cell": {"a": 8.318, "b": 8.142, "c": 6.811, "beta": 117.64}, "sites": [["Tl", "2a", 0, 0, 0], ["Tl", "4b", 0.0011, 0.2497, 0.5396], ["Ir", "2a", 0.5032, 0, 0.0613], ["F", "2a", 0.0399, 0, 0.3649], ["F", "2a", 0.3646, 0, 0.2246], ["F", "2a", 0.6442, 0, 0.904], ["F", "4b", 0.1519, 0.3242, 0.2585], ["F", "4b", 0.3495, 0.1742, 0.8684]], "relaxed_in": "r²SCAN+rVV10", "starting_structure": "a calculated one from the Alexandria database"}, "values": {"mean_charges_e": {"Tl": 0.88, "Ir": 2.13, "F": -0.68}, "charges_of_unlike_sites_e": {"F1": -0.77, "F2": -0.66, "F3": -0.65, "F4": -0.67, "F5": -0.67}, "mean_basin_volumes_Å3": {"Tl": 29.4, "Ir": 12.3, "F": 14.8}}, "ground_state": {"method": "r²SCAN+rVV10", "program": "our DFT code", "energy_above_hull_meV_per_atom": 45, "magnetic_order": "antiferromagnetic"}, "notes_on_the_results": {"notes": ["The remaining notes are on the crystal's structure and ground state.", "Spin–orbit coupling takes the ground state's largest spin moment from 0.49 to 0.31 μB."]}, "run_times": {"this_property": ["Our DFT code, r²SCAN+rVV10 single point with Bader charges (22 atoms, 96 k-points, spin-polarised): 88 s on 16 vCPUs (Intel Xeon)."]}}